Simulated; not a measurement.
{"formula": "Al2MoO6", "space_group": "P4_2/mnm", "property": "doping limits", "method": {"name": "r²SCAN supercells of the charged native defects, at one k-point, corrected for their size, and set against HSE06's band edges", "program": "VASP 6.6.1, with our DFT code for the band edges and the permittivity, and pydefect 0.10.1 for the correction", "known_error": "Where two crystals' limits differed by 0.75 eV or more, the one with the lower value had reached the higher measured carrier density in 26 of 26 p-type pairs, mostly against three oxides, and 36 of 47 n-type ones, and in wide gaps the limits can be too hopeful by 0.7 eV or more."}, "notes": ["A limit is the Fermi level at which the first of these native defects costs nothing, and says nothing of whether a dopant dissolves or is shallow.", "The remaining notes are on the crystal's structure and ground state.", "The gap in r²SCAN is typically 20 to 30% too narrow, by our tests."], "caution": "Some of these results are doubtful; see the notes after them.", "structure": {"cell": {"a": 4.487, "c": 8.572}, "sites": [["Al", "4e", 0, 0, 0.336], ["Mo", "2a", 0, 0, 0], ["O", "4f", 0.305, 0.305, 0], ["O", "8j", 0.3019, 0.3019, 0.3338]], "relaxed_in": "r²SCAN", "starting_structure": "a calculated one from the Alexandria database"}, "values": {"host_band_gap_eV": 2.21, "p_type_limit_above_valence_band_eV": 1.46, "n_type_limit_below_conduction_band_eV": -0.57, "growth_for_these_limits": "the best for each doping", "are_only_lower_bounds": true}, "ground_state": {"method": "r²SCAN", "program": "our DFT code", "energy_above_hull_meV_per_atom": 60, "magnetic_order": "none"}, "notes_on_the_results": {"notes": ["The limits are from vacancies of Al, Mo and O; the vacancy of a whole MoO₆ ion; interstitial Al, Mo and O; the antisites O on Al, O on Mo, Al on O, Mo on O, Mo on Al and Al on Mo. Net charges are in brackets, with any spin. With its electrons paired, each is taken at its usual charges, or, if it has none, at growing charges of both signs, up to one that is too great for it, and beyond 4 only as far as its ions' full charges lead. Unpaired electrons are tried where one of those states has a level for them. A listed state needn't be the defect's stable one anywhere in the gap, and at a high charge may include carriers that the host traps beside it. No molecular ion was calculated as an interstitial. The supercell has 90 atoms, and its images lie 9.7 Å apart. There, at one mean-value k-point, away from Γ, VASP relaxed 95 defect structures with PBEsol, and then, with r²SCAN, each defect's best at each charge that it held. A relaxation stops, often at its first step in the second functional, once it is predicted to gain under 4 meV more in the first or 8 meV in the second, and that gain is counted. One that runs out of steps may have up to 50 meV left. The size correction (after Kumagai and Oba) uses a static permittivity of 25.", "Aligned by the mean electrostatic potential, HSE06's valence-band top lies 0.77 eV below r²SCAN's, and its conduction-band bottom 0.22 eV above r²SCAN's, whose gap is 1.22 eV with the supercell's settings. The chemical potentials are bounded by the crystal's competing phases, calculated in our DFT code with r²SCAN at 0 K, and by O₂ at 1000 K and 1 bar, with free energies from CODATA and the NIST-JANAF tables. Any lower form of its own formula is ignored. These energies put the crystal 60 meV per atom above its competing phases of other formulas, so it is taken as level with them, which narrows the chemical potentials' range or fixes them. No growth is in equilibrium with so unstable a crystal. Its own atoms' chemical potentials are on average 0.06 eV higher than those that are used, and one element's may be many times that, which could shift a limit either way.", "p-type limit: 1.46 eV, counted from the valence-band top into the gap. With the Fermi level there, Mo on Al (3+) costs nothing. This is with chemical potentials, counted from the elements at 0 K, of −6.62 eV for Al, −5.14 eV for Mo and −1.10 eV for O, in equilibrium with O₂ gas at 1000 K and 1 bar, solid Al₂O₃ from the Materials Project and solid Al₂Mo₃O₁₂ from the Materials Project.", "In that growth, with the Fermi level at the valence-band top, the formation energies, in the order in which the donors would pin it, are −4.37 eV for Mo on Al (3+), −2.80 eV for Mo on Al (2+, spin 1/2), −3.05 eV for interstitial Al (3+), −1.59 eV for the O vacancy (2+), −4.88 eV for Mo on O (7+, spin 1/2), −5.18 eV for Mo on O (8+), −3.67 eV for interstitial Mo (6+), −2.99 eV for Al on O (5+), −2.07 eV for the MoO₆ vacancy (6+), −2.04 eV for Mo on O (6+), −1.28 eV for Mo on O (5+, spin 1/2), −0.47 eV for Al on O (4+, spin 1/2), 0.43 eV for Mo on O (4+), 1.42 eV for Al on O (3+), 5.02 eV for Mo on O (2+, spin 1), 7.34 eV for O on Al (+) and 10.96 eV for O on Mo (+, spin 1/2). For a lower form of Mo on O (6+) there is only a rough estimate from PBEsol, by which it would pin the Fermi level later. Mo on Al (3+) has 6 O at 1.86 to 1.94 Å, where Al had 6 O at 1.87 to 1.92 Å.", "n-type limit: −0.57 eV, counted from the conduction-band bottom into the gap, and so inside the band. Only with the Fermi level there would the Al vacancy (3−) cost nothing. This is with chemical potentials, counted from the elements at 0 K, of −5.19 eV for Al, −2.27 eV for Mo and −2.06 eV for O, in equilibrium with solid Al₂O₃ from the Materials Project, solid Al₂Mo₃O₁₂ from the Materials Project and solid Mo₄O₁₁ from OQMD. The limit depends on how stable solid Mo₄O₁₁ really is, for which only a predicted structure was used.", "In that growth, with the Fermi level at the conduction-band bottom, the formation energies, in the order in which the acceptors would pin it, are 1.72 eV for the Al vacancy (3−), 2.41 eV for Al on Mo (3−), 3.06 eV for Al on Mo (2−, spin 1/2), 5.97 eV for O on Al (3−), 12.62 eV for the Mo vacancy (6−), 12.39 eV for the Mo vacancy (5−, spin 1/2), 14.43 eV for O on Mo (4−), 14.00 eV for O on Mo (3−, spin 1/2), 14.19 eV for O on Mo (2−, spin 1), 7.68 eV for O on Al (−) and 14.65 eV for O on Mo (−, spin 1/2). Where a defect costs more at a greater charge, by these energies it never takes that charge with the Fermi level in the gap. Around the Al vacancy (3−), its 6 nearest O (at first 1.87 to 1.92 Å away) move about 0.15 Å outwards.", "O on Al (3+), O on Al (2+), O on Mo (2+), O on Mo (4+) and O on Mo (3+) are left out, since each doesn't hold that charge here, and takes electrons from the valence band or from distant atoms. Al on O (+), Mo on O (3+), interstitial O (2−), interstitial O (−), O on Al (5−), O on Al (4−), O on Mo (6−), O on Mo (5−), Al on O (−), Mo on O (2−) and Mo on O (−) are left out, since each doesn't hold that charge here, and gives electrons to the conduction band or to distant atoms. Whether a defect holds a charge was tested only in PBEsol or r²SCAN, so a state that is left out might be held with the Fermi level between r²SCAN's band edge and HSE06's. The n-type limit lies beyond r²SCAN's own band edge, so such a state could pin the Fermi level sooner. A hole or an electron in a wide orbital that is made of a band's own states is taken to move with that band's edge from r²SCAN to HSE06. The formation energies above include that change, which is 1.53 eV for O on Al (+).", "A self-trapped electron in the perfect crystal, which isn't counted here, costs nothing with the Fermi level 0.27 eV below the conduction-band bottom, so by this method it pins the Fermi level there first."]}, "run_times": {"this_property": ["Our DFT code, r²SCAN single point (18 atoms, 75 k-points): 9 s on 4 vCPUs (AMD EPYC).", "Our DFT code, HSE06 single point (18 atoms, 108 k-points): 31 s on 16 vCPUs (AMD EPYC).", "Our DFT code, r²SCAN single point with band energies (18 atoms, 128 k-points, bands at 4 k-points): 13 s on 4 vCPUs (Intel Xeon Platinum 8375C).", "Our DFT code, r²SCAN DFPT Γ-point phonons, permittivity and Born charges with their ground state (18 atoms, 128 k-points, further k-points of its own for the field's response): 5 s on one H100 GPU.", "pydefect, finite-size charge corrections, 128 runs: 2 to 4 s each on 4 vCPUs (AMD EPYC), summing to 5.1 min.", "Its runs, timed or not, include those on the perfect crystal, and any on an element, but not those behind its hull of competing phases."]}}